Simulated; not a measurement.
{"formula": "Ba3AlSb3", "space_group": "Cmce", "property": "Seebeck coefficient against doping and temperature", "of": {"carriers": "electrons"}, "method": {"name": "Boltzmann equation at a constant relaxation time, on r²SCAN's bands with spin–orbit coupling and without rVV10", "program": "The DFT code and BoltzTraP2 26.3.1", "known_error": "In our tests on 18 doped crystals with gaps under 1 eV in r²SCAN, it missed 76 measured coefficients by 24 μV/K in the median, and nine in ten by under 100. Our checks add no k-points between the lines that a note describes, so a value can occasionally be off by several times what they show, above all where many bands cross near an edge, as in a supercell."}, "notes": ["The undoped values hang on the gap, and the coefficient above all on the assumption that electrons and holes have the same relaxation time. At 300 K they hold only for a perfect crystal, since a real one's defects can outnumber so few carriers.", "Each mass is that of one parabolic band with as many electrons and the same conductivity or Seebeck coefficient. Those are of the electrons alone, and count the undoped crystal's own among them.", "The values without an axis are for grains of all orientations side by side.", "While one sign of carrier conducts, the coefficient depends on how the relaxation time changes with energy, and not on its length. The second set of values has scattering in proportion to the density of states, which in doped crystals missed measurements by more, nearly always falling short, and sometimes had the wrong sign.", "Doping only moves the Fermi level in the static crystal's bands, which is crude at 10²¹ per cm³. Phonon drag and polarons are left out, and whether the crystal can be so doped or so heated isn't calculated.", "The remaining notes are on the crystal's structure and ground state.", "Without spin–orbit coupling, a narrow gap in r²SCAN+rVV10 of a compound of Sb, Te, Hg or Tl can be too wide as well as too narrow.", "With spin–orbit coupling a gap in r²SCAN+rVV10 is usually too narrow, so it needn't be nearer the real one than the gap without."], "caution": "Some of these results are doubtful; see the notes after them.", "structure": {"cell": {"a": 21.16, "b": 7.212, "c": 14.128}, "sites": [["Ba", "8f", 0, 0.1845, 0.1483], ["Ba", "16g", 0.1744, 0.1941, 0.8707], ["Al", "8d", 0.415, 0, 0], ["Sb", "8f", 0, 0.2049, 0.3989], ["Sb", "16g", 0.1589, 0.1996, 0.6197]], "relaxed_in": "r²SCAN+rVV10", "starting_structure": "a calculated one from the Materials Project"}, "values": {"net_doping_per_cm3": [1e+18, 1e+19, 1e+20, 1e+21], "seebeck_coefficient_microvolt_per_K": {"300 K": [-425, -234, -84, -37], "600 K": [-505, -334, -163, -61], "900 K": [-149, -358, -222, -85]}, "seebeck_coefficient_with_scattering_by_density_of_states_microvolt_per_K": {"300 K": [-373, -183, -37, -18], "600 K": [-449, -263, -86, -19], "900 K": [-281, -300, -134, -25]}, "seebeck_coefficient_by_axis_microvolt_per_K": {"a": {"300 K": [-422, -229, -72, -41], "600 K": [-497, -317, -141, -56], "900 K": [-217, -349, -199, -77]}, "b": {"300 K": [-433, -242, -91, -43], "600 K": [-507, -344, -171, -74], "900 K": [-64, -353, -233, -99]}, "c": {"300 K": [-423, -232, -87, -32], "600 K": [-507, -338, -169, -54], "900 K": [-180, -366, -225, null]}}, "conductivity_over_relaxation_time_1e18_per_ohm_m_s": {"300 K": [0.046, 0.45, 3.9, 25], "600 K": [0.041, 0.39, 3.5, 24], "900 K": [0.15, 0.36, 3.1, 22]}, "conductivity_over_relaxation_time_by_axis_1e18_per_ohm_m_s": {"a": {"300 K": [0.04, 0.39, 3.2, 15], "600 K": [0.033, 0.31, 2.6, 14], "900 K": [0.099, 0.26, 2.1, 12]}, "b": {"300 K": [0.036, 0.36, 3.4, 24], "600 K": [0.035, 0.34, 3.2, 24], "900 K": [0.15, 0.34, 2.9, 23]}, "c": {"300 K": [0.061, 0.59, 5.1, 37], "600 K": [0.055, 0.52, 4.7, 34], "900 K": [0.2, 0.5, 4.3, 30]}}, "undoped_seebeck_coefficient_microvolt_per_K": {"300 K": -32, "600 K": -50, "900 K": -65}, "undoped_seebeck_coefficient_with_scattering_by_density_of_states_microvolt_per_K": {"300 K": -304, "600 K": -312, "900 K": -246}, "undoped_seebeck_coefficient_by_axis_microvolt_per_K": {"a": {"300 K": -494, "600 K": -220, "900 K": -148}, "b": {"300 K": 43, "600 K": 55, "900 K": 29}, "c": {"300 K": 121, "600 K": -44, "900 K": -100}}, "undoped_conductivity_over_relaxation_time_1e18_per_ohm_m_s": {"300 K": 8.2e-06, "600 K": 0.01, "900 K": 0.14}, "undoped_conductivity_over_relaxation_time_by_axis_1e18_per_ohm_m_s": {"a": {"300 K": 5.3e-06, "600 K": 0.0068, "900 K": 0.091}, "b": {"300 K": 6.9e-06, "600 K": 0.01, "900 K": 0.15}, "c": {"300 K": 1.3e-05, "600 K": 0.014, "900 K": 0.19}}, "undoped_carriers_of_each_sign_per_cm3": {"300 K": 95000000000000.0, "600 K": 1.5e+17, "900 K": 2.6e+18}, "fermi_level_above_the_conduction_band_bottom_eV": {"300 K": [-0.06, 0.0, 0.12, 0.36], "600 K": [-0.19, -0.06, 0.09, 0.35], "900 K": [-0.25, -0.16, 0.04, 0.33]}, "conductivity_mass_in_electron_masses": {"300 K": [0.62, 0.63, 0.72, 1.1], "600 K": [0.72, 0.73, 0.81, 1.2], "900 K": [0.85, 0.85, 0.91, 1.3]}, "seebeck_mass_in_electron_masses": {"300 K": [0.59, 0.59, 0.64, 1.2], "600 K": [0.66, 0.67, 0.74, 1.0], "900 K": [0.77, 0.78, 0.83, 0.99]}, "highest_power_factor_over_relaxation_time_1e10_W_per_m_K2_s": {"300 K": 4.1, "600 K": 11, "900 K": 19}, "doping_at_that_power_factor_per_cm3": {"300 K": 7e+20, "600 K": 5e+20, "900 K": 4e+20}, "seebeck_coefficient_at_that_power_factor_microvolt_per_K": {"300 K": -47, "600 K": -92, "900 K": -132}, "with_a_coefficient_of_at_least_100_microvolt_per_K": {"highest_power_factor_over_relaxation_time_1e10_W_per_m_K2_s": {"300 K": 3.0, "600 K": 11}, "doping_at_that_power_factor_per_cm3": {"300 K": 4e+19, "600 K": 4e+20}, "seebeck_coefficient_at_that_power_factor_microvolt_per_K": {"300 K": -134, "600 K": -101}}, "gap_of_these_bands_eV": 0.62}, "ground_state": {"method": "r²SCAN+rVV10", "program": "dft", "energy_above_hull_meV_per_atom": 0, "magnetic_order": "none"}, "notes_on_the_results": {"notes": ["The undoped crystal's own electrons and holes change the coefficient by 10 μV/K or more up to 10¹⁸ per cm³ at 600 K and up to 10¹⁹ at 900 K, and the second set's often at heavier doping and lower temperature too. Those values hang on the gap, and on giving electrons and holes the same relaxation time. r²SCAN usually makes a gap too narrow. HSE06 gives these bands a gap of 0.80 eV.", "The bands have a gap of 0.62 eV, against a gap of 0.76 eV without spin–orbit coupling.", "The sums count the calculated bands' states within 1.2 eV of the band edges, with BoltzTraP2's limit on the Fermi function's argument (fd._FD_XMAX) set to 60. For the second set, our script finds the mean squared velocity at each energy in bins of 0.005 meV, on up to eight randomly shifted k-meshes.", "BoltzTraP2 interpolated the bands from 168 k-points that symmetry leaves distinct, and misses further points near the edges by about 1 meV. The crystal's lattice planes lie up to 14.1 Å apart, so each k-point near a band edge was put on a line of 12 across the zone, at right angles to those planes. As a check, the sums were repeated with lines of half as many, and with a Fourier series that is smoother from one line to the next, each time with other random shifts. That changes the given tables of Seebeck coefficients and conductivities by 5% or less, with a coefficient's size taken as at least 86 μV/K and at most 500. Any that it changes by over 5%, or doesn't give, is null, as is an axis's coefficient wherever its conductivity is. So is any mass or power factor that rests on one, or itself changes by over 10%, or whose best doping isn't settled.", "The highest power factor is sought among the dopings of 10¹⁷ to 10²¹ per cm³ that give the coefficient the carriers' own sign, and leave the Fermi level within 0.5 eV of the gap. At 300 and 600 K its coefficient is under 100 μV/K in size, so the carriers' own conduction of heat would leave a poor thermoelectric.", "The remaining notes are on the crystal's structure and ground state.", "Learned potentials relaxed some other structures of this formula and put them higher, and DFT didn't calculate them, so one may still be lower.", "The ground state's band edges weren't searched for again with spin–orbit coupling, so its gap with that may be too wide."]}, "run_times": {"this_property": ["r²SCAN single point (28 atoms, 12 k-points): 27 s on 4 vCPUs (AMD EPYC).", "r²SCAN single point (28 atoms, 45 k-points): 19 s on 16 vCPUs (AMD EPYC).", "r²SCAN single point with band energies, 2 runs (28 atoms, 24 k-points): 15 s (bands at 4 k-points) and 40 s (bands at 49 k-points) on 16 vCPUs (AMD EPYC).", "r²SCAN+SOC single point with band energies, 3 runs (28 atoms, 16 k-points): from 39 s (bands at 19 k-points) to 3.0 min (bands at 53 k-points) on 16 vCPUs, summing to 4.8 min.", "r²SCAN+SOC single point with band energies (28 atoms, 16 k-points, bands at 114 k-points): 7.1 min on 16 vCPUs (Intel Xeon).", "BoltzTraP2, band interpolation and Boltzmann transport, 3 runs (28 atoms, 25 bands): from 13 s (129 irreducible k-points) to 19 s (168 irreducible k-points) on 4 vCPUs (AMD EPYC), summing to 48 s.", "Together these used 3.6 vCPU-hours."]}}